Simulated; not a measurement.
{"formula": "LiCuNp2O2Te2", "space_group": "P-4m2", "property": "electric field gradients and quadrupole couplings", "method": {"name": "r²SCAN", "program": "dft", "known_error": "In our tests on 74 crystals, none a known magnet or with a U, 83 quadrupole couplings lay typically 10% from the measured ones, but small ones can be far off, and in four salts with nearly degenerate d orbitals Fe's Mössbauer splittings were mostly 1.6 to 3 times too large."}, "notes": ["The gradients are for atoms at rest. Vzz is the tensor's principal value of largest size. A coupling is the size of eQVzz/h, for the isotope's tabulated quadrupole moment Q (Stone, IAEA, INDC(NDS)-0833, 2021). A site's number counts its element's sites in the structure's order.", "Spin–orbit coupling is left out, which can move the gradients at and beside Np and Te. In our tests it moved some heavy elements' by next to nothing, and Bi's in Bi₂Se₃ by over half.", "The gradients are those of the magnetic state, whose order, uneven filling of the orbitals or slight distortion can give a site a gradient or an asymmetry that the structure's symmetry forbids. Where it makes a site's atoms differ, the largest is given. An NQR line leaves out the hyperfine field of that order, which would split it.", "The remaining notes are on the crystal's structure and ground state.", "A partly filled 5f shell has several states in r²SCAN, and a calculation can end in one that is up to 0.1 eV per atom above the lowest, with another gap and another ranking of the magnetic orders.", "The ground state's moments on neptunium are the spins alone, without the orbital moments that spin–orbit coupling brings. The real moments on neptunium, and their order, may be quite different, or they may vanish.", "r²SCAN puts the filled 5f levels of neptunium too high and the empty ones too low, so the real gap may be much wider than r²SCAN's.", "With spin–orbit coupling a gap in r²SCAN is usually too narrow, so it needn't be nearer the real one than the gap without.", "r²SCAN can choose the wrong magnetic order, or give one to a crystal that really has none."], "structure": {"cell": {"a": 4.104, "c": 9.433}, "sites": [["Li", "1a", 0, 0, 0], ["Cu", "1b", 0.5, 0.5, 0], ["Np", "2g", 0, 0.5, 0.3744], ["O", "1c", 0.5, 0.5, 0.5], ["O", "1d", 0, 0, 0.5], ["Te", "2g", 0, 0.5, 0.8199]], "relaxed_in": "r²SCAN", "starting_structure": "a calculated one from the Open Quantum Materials Database"}, "values": {"sites": {"Li": {"Vzz_1e21_V_per_m2": 0.007, "asymmetry": 0.03, "isotope": "7Li", "quadrupole_coupling_size_MHz": 0.0063, "highest_NQR_line_MHz": 0.0031}, "Cu": {"Vzz_1e21_V_per_m2": -0.79, "asymmetry": 0.54, "Vzz_axis": "along c", "isotope": "63Cu", "quadrupole_coupling_size_MHz": 4.2, "highest_NQR_line_MHz": 2.2}, "Np": {"Vzz_1e21_V_per_m2": null}, "O1": {"Vzz_1e21_V_per_m2": 0.43, "asymmetry": 0.18, "isotope": "17O", "quadrupole_coupling_size_MHz": 0.269, "highest_NQR_line_MHz": 0.08}, "O2": {"Vzz_1e21_V_per_m2": -0.22, "asymmetry": 0.09, "isotope": "17O", "quadrupole_coupling_size_MHz": 0.134, "highest_NQR_line_MHz": 0.04}, "Te": {"Vzz_1e21_V_per_m2": -12.3, "asymmetry": 0.22}}}, "ground_state": {"method": "r²SCAN", "program": "dft", "energy_above_hull_meV_per_atom": 14, "magnetic_order": "antiferromagnetic"}, "notes_on_the_results": {"notes": ["In 10²¹ V/m², Vzz comes out as +28.5 (asymmetry 0.14) at Np. That isn't given as a value, since the f shell may be partly filled, and this calculation can't be relied on for which of its orbitals are filled.", "By Löwdin's projections, Cu's d orbitals hold 9.87 electrons, and dxy + dx²−y² − (dxz + dyz)/2 − dz² is +0.01, with z along the axis of Vzz. These counts move charge from anions to cations, so they compare only between sites with like neighbours, and to about 0.03 electron. A positive imbalance makes Vzz more positive, but uneven p orbitals, which aren't counted, often outweigh it."]}, "run_times": {"this_property": ["r²SCAN single point with electric field gradients (16 atoms, 120 k-points, spin-polarised): 3.0 min on 16 vCPUs (Intel Xeon).", "r²SCAN single point (16 atoms, 120 k-points, spin-polarised): 2.6 min on 16 vCPUs (Intel Xeon).", "Together these used 90 vCPU-minutes."]}}